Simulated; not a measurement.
{"formula": "Gd2W3O12", "space_group": "Pbcn", "property": "band gap", "method": {"name": "HSE06, without phonons or spin–orbit coupling, but for the values that name the coupling", "program": "dft", "known_error": "In our tests on 35 oxides of early transition metals to which it gave over 4 eV, HSE06's gap was always wider than the measured one, mostly an edge of absorption, by 1.0 eV on average."}, "notes": ["That is with the moments along c, and is only an estimate, since a magnet's band edges may be other states in the two methods.", "Coordinates of k are in the reciprocal axes of the conventional cell.", "The remaining notes are on the crystal's structure and ground state.", "r²SCAN can choose the wrong magnetic order, or give one to a crystal that really has none."], "caution": "The crystal's structure or ground state is in some doubt; see the notes after the results.", "values": {"band_gap_eV": 6.19, "gap_type": "indirect", "valence_top_at": "Γ", "conduction_bottom_at": "zone-boundary point k = (0, 0.5, 0)", "least_direct_gap_eV": 6.23, "least_direct_gap_at": "zone-boundary point k = (0, 0.5, 0)", "band_gap_with_spin_orbit_eV": 6.15}, "structure": {"cell": {"a": 14.23, "b": 10.165, "c": 10.266}, "sites": [["Gd", "8d", 0.1178, 0.2508, 0.0312], ["W", "4c", 0, 0.5254, 0.25], ["W", "8d", 0.1425, 0.1095, 0.3853], ["O", "8d", 0.0342, 0.1807, 0.433], ["O", "8d", 0.0614, 0.3741, 0.8628], ["O", "8d", 0.0816, 0.4241, 0.1661], ["O", "8d", 0.1386, 0.0628, 0.9128], ["O", "8d", 0.1607, 0.1401, 0.2169], ["O", "8d", 0.2351, 0.1801, 0.4778]], "relaxed_in": "r²SCAN", "starting_structure": "a calculated one from the Alexandria database"}, "ground_state": {"method": "r²SCAN", "program": "dft", "energy_above_hull_meV_per_atom": 32, "band_gap_eV": 5.1, "band_gap_with_spin_orbit_eV": 5.06, "magnetic_order": "antiferromagnetic", "kind_of_order_is_decided_in_this_method": false}, "notes_on_the_results": {"notes": ["The gap with spin–orbit coupling is HSE06's, less the 0.04 eV that the coupling takes from the gap in r²SCAN on this structure.", "The remaining notes are on the crystal's structure and ground state.", "The crystal lies 32 meV per atom above another structure of this formula, one from the Materials Project in space group C2/c.", "The magnetic order is undecided, since the lowest states are too close to rank with confidence."]}, "run_times": {"this_property": ["HSE06 single point with band energies (68 atoms, 4 k-points, bands at 3 k-points, spin-polarised): 4.5 min on 32 vCPUs (Intel Xeon)."]}}